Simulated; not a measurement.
{"formula": "PbHoCuSe3", "space_group": "Pnma", "property": "phonon spectrum", "method": {"name": "harmonic phonons by finite displacements in r²SCAN", "program": "Our DFT code for the forces and phonopy 4.13 for the interpolation, with our own scripts for the force constants and sums", "known_error": "In our tests of r²SCAN on insulators without moments, the highest optical frequency at Γ, without any longitudinal shift, was typically 1.3% from the measured one (91 crystals) and the entropy at 298 K 1.2% (62), with nine in ten within about 6 and 4%, but one soft polar mode was 30% too low."}, "notes": ["The force constants are from frozen waves at 8 distinct wavevectors, on a superlattice that is at least 8 Å across.", "The LO–TO splitting is from Born charges and ε∞ found by perturbation theory in our DFT code with r²SCAN.", "On a superlattice under 10 Å across the displacements may be off by 5% or more, since it has few of the long waves on which they rest.", "The sums over the modes are given whether or not the crystal survives to each temperature, and leave out anharmonicity and thermal expansion.", "The sums also lack the part of the 4f electrons that are held in the core.", "An instability between the calculated wavevectors could be missed, as could a weak one to a uniform strain.", "The Debye temperature is that of a Debye spectrum with the same mean frequency, and can lie far from the usual one, which rests on the sound waves.", "The dispersion's lines are in the reciprocal axes of the conventional cell, and run from Γ up to the wave that doubles the primitive cell. A point with * is interpolated, which is least sure for the lowest branches, and can make a real mode imaginary. At ζ = 0 the longitudinal modes have their shift for that direction. On a superlattice under 10 Å across, a low mode with * can be off by half or more, as one was in our test of HfVGe.", "Wavevectors q are in the reciprocal axes of the conventional cell.", "The vibrations are calculated without spin–orbit coupling, which can shift them with such heavy atoms.", "Our tests of these vibrations against measurement had no crystal with a partly filled 4f shell in the core.", "The remaining notes are on the crystal's structure and ground state.", "Ho is calculated as trivalent, with its 4f electrons held in the core, so their moment and levels are left out. Its PAW file is pslibrary's, regenerated with an added f projector that was set by agreement with VASP.", "r²SCAN puts Cu's and Ag's filled d levels too high, so such a compound's gap is typically 0.6 to 1.1 eV too narrow, and can close.", "With spin–orbit coupling a gap in r²SCAN is usually too narrow, so it needn't be nearer the real one than the gap without.", "The ground state's values with spin–orbit coupling are our DFT code's without it, plus the changes that VASP finds in r²SCAN, since our DFT code can't add it with our PAW files that hold 4f electrons in the core."], "caution": "The crystal's structure or ground state is in some doubt; see the notes after the results.", "values": {"has_imaginary_modes": false, "highest_frequency_cm-1": 202, "optical_frequencies_at_gamma_cm-1": [12, 14, 18, 19, 22, 34, 36, 36, 38, 42, 47, 50, 54, 55, 56, 64, 64, 66, 67, 67, 68, 68, 73, 77, 80, 81, 85, 86, 89, 89, 90, 112, 118, 119, 121, 121, 125, 130, 130, 130, 131, 133, 134, 135, 138, 144, 145, 145, 147, 148, 150, 150, 154, 156, 159, 160, 164, 166, 167, 173, 175, 177, 178, 180, 182, 187, 187, 192, 202], "frequencies_at_zone_boundary_cm-1": {"q = (0, 0, 1/2)": [13, 13, 16, 16, 16, 16, 31, 31, 34, 34, 38, 38, 40, 40, 48, 48, 52, 52, 66, 66, 66, 66, 68, 68, 75, 75, 80, 80, 87, 87, 89, 89, 94, 94, 116, 116, 120, 120, 123, 123, 130, 130, 131, 131, 132, 132, 137, 137, 146, 146, 146, 146, 148, 148, 155, 155, 160, 160, 164, 164, 172, 172, 173, 173, 176, 176, 181, 181, 190, 190, 202, 202], "q = (1/2, 0, 0)": [14, 14, 15, 15, 22, 22, 30, 30, 36, 36, 44, 44, 48, 48, 49, 49, 60, 60, 67, 67, 68, 68, 69, 69, 71, 71, 75, 75, 84, 84, 86, 86, 97, 97, 101, 101, 119, 119, 124, 124, 130, 130, 132, 132, 139, 139, 142, 142, 144, 144, 146, 146, 149, 149, 151, 151, 158, 158, 164, 164, 172, 172, 179, 179, 180, 180, 188, 188, 188, 188, 196, 196], "q = (1/2, 0, 1/2)": [14, 14, 15, 15, 23, 23, 27, 27, 41, 41, 43, 43, 45, 45, 51, 51, 60, 60, 66, 66, 67, 67, 68, 68, 71, 71, 76, 76, 83, 83, 86, 86, 97, 97, 98, 98, 119, 119, 123, 123, 130, 130, 131, 131, 139, 139, 140, 140, 147, 147, 147, 147, 147, 147, 151, 151, 158, 158, 162, 162, 172, 172, 177, 177, 182, 182, 184, 184, 194, 194, 194, 194], "q = (0, 1/2, 0)": [22, 22, 24, 24, 38, 38, 39, 39, 57, 57, 59, 59, 60, 60, 65, 65, 66, 66, 68, 68, 68, 68, 78, 78, 80, 80, 91, 91, 94, 94, 104, 104, 107, 107, 108, 108, 126, 126, 131, 131, 139, 139, 140, 140, 140, 140, 142, 142, 147, 147, 148, 148, 158, 158, 158, 158, 162, 162, 165, 165, 165, 165, 170, 170, 172, 172, 176, 176, 187, 187, 187, 187], "q = (0, 1/2, 1/2)": [23, 23, 23, 23, 38, 38, 39, 39, 54, 54, 57, 57, 63, 63, 64, 64, 67, 67, 68, 68, 70, 70, 78, 78, 80, 80, 90, 90, 94, 94, 104, 104, 104, 104, 109, 109, 127, 127, 131, 131, 139, 139, 139, 139, 140, 140, 145, 145, 145, 145, 149, 149, 158, 158, 158, 158, 163, 163, 164, 164, 165, 165, 170, 170, 172, 172, 176, 176, 187, 187, 187, 187], "q = (1/2, 1/2, 0)": [23, 23, 23, 23, 38, 38, 38, 38, 59, 59, 59, 59, 64, 64, 64, 64, 66, 66, 66, 66, 79, 79, 79, 79, 85, 85, 85, 85, 94, 94, 94, 94, 107, 107, 107, 107, 128, 128, 128, 128, 138, 138, 138, 138, 144, 144, 144, 144, 148, 148, 148, 148, 156, 156, 156, 156, 165, 165, 165, 165, 168, 168, 168, 168, 175, 175, 175, 175, 187, 187, 187, 187], "q = (1/2, 1/2, 1/2)": [23, 23, 23, 23, 38, 38, 38, 38, 59, 59, 59, 59, 65, 65, 65, 65, 66, 66, 66, 66, 79, 79, 79, 79, 85, 85, 85, 85, 94, 94, 94, 94, 107, 107, 107, 107, 128, 128, 128, 128, 139, 139, 139, 139, 143, 143, 143, 143, 147, 147, 147, 147, 157, 157, 157, 157, 165, 165, 165, 165, 168, 168, 168, 168, 175, 175, 175, 175, 187, 187, 187, 187]}, "dispersion_cm-1": {"(ζ, 0, 0)": {"ζ = 0": [0, 0, 0, 12, 14, 18, 19, 22, 36, 36, 38, 41, 42, 47, 50, 54, 55, 57, 63, 64, 66, 67, 67, 68, 73, 75, 77, 80, 83, 85, 89, 89, 90, 94, 112, 118, 119, 121, 121, 125, 130, 130, 131, 133, 134, 135, 138, 143, 145, 145, 147, 148, 149, 150, 150, 156, 157, 159, 164, 166, 167, 172, 175, 177, 178, 180, 182, 186, 187, 192, 192, 202], "ζ = 1/4*": [11, 12, 13, 14, 17, 23, 24, 28, 34, 36, 40, 43, 44, 46, 53, 53, 54, 59, 61, 66, 66, 67, 68, 68, 69, 76, 77, 80, 82, 83, 87, 88, 93, 95, 106, 112, 119, 119, 122, 125, 130, 130, 131, 133, 136, 137, 139, 144, 144, 145, 146, 148, 149, 149, 150, 153, 157, 159, 164, 164, 170, 174, 175, 178, 178, 181, 184, 187, 187, 191, 193, 200], "ζ = 1/2": [14, 14, 15, 15, 22, 22, 30, 30, 36, 36, 44, 44, 48, 48, 49, 49, 60, 60, 67, 67, 68, 68, 69, 69, 71, 71, 75, 75, 84, 84, 86, 86, 97, 97, 101, 101, 119, 119, 124, 124, 130, 130, 132, 132, 139, 139, 142, 142, 144, 144, 146, 146, 149, 149, 151, 151, 158, 158, 164, 164, 172, 172, 179, 179, 180, 180, 188, 188, 188, 188, 196, 196]}, "(0, ζ, 0)": {"ζ = 0": [0, 0, 0, 12, 14, 18, 22, 34, 36, 36, 38, 42, 47, 50, 51, 54, 55, 56, 63, 64, 66, 67, 67, 68, 70, 73, 77, 80, 81, 85, 86, 89, 89, 90, 112, 118, 121, 121, 125, 126, 130, 131, 131, 133, 134, 135, 138, 143, 145, 145, 147, 148, 149, 150, 154, 156, 159, 160, 164, 166, 167, 173, 175, 177, 178, 180, 182, 183, 187, 187, 192, 202], "ζ = 1/4*": [26, 26, 29, 34, 37, 43, 44, 44, 46, 48, 50, 51, 54, 57, 57, 61, 62, 66, 72, 73, 74, 77, 78, 81, 82, 82, 83, 85, 86, 86, 88, 89, 90, 92, 109, 112, 122, 127, 128, 130, 133, 136, 137, 138, 140, 140, 142, 143, 146, 146, 147, 152, 154, 156, 156, 157, 159, 160, 160, 160, 164, 168, 170, 170, 173, 175, 176, 178, 185, 185, 190, 191], "ζ = 1/2": [22, 22, 24, 24, 38, 38, 39, 39, 57, 57, 59, 59, 60, 60, 65, 65, 66, 66, 68, 68, 68, 68, 78, 78, 80, 80, 91, 91, 94, 94, 104, 104, 107, 107, 108, 108, 126, 126, 131, 131, 139, 139, 140, 140, 140, 140, 142, 142, 147, 147, 148, 148, 158, 158, 158, 158, 162, 162, 165, 165, 165, 165, 170, 170, 172, 172, 176, 176, 187, 187, 187, 187]}, "(0, 0, ζ)": {"ζ = 0": [0, 0, 0, 12, 14, 18, 19, 22, 34, 36, 36, 39, 42, 47, 50, 54, 55, 56, 64, 66, 67, 67, 68, 68, 73, 76, 80, 81, 85, 86, 88, 89, 90, 97, 113, 118, 119, 121, 121, 125, 130, 130, 131, 131, 133, 134, 135, 138, 143, 145, 145, 147, 148, 150, 154, 156, 158, 160, 164, 166, 167, 171, 173, 177, 178, 178, 180, 182, 187, 192, 201, 202], "ζ = 1/4*": [9, 11, 13, 14, 17, 18, 21, 22, 34, 35, 37, 39, 40, 46, 51, 51, 54, 54, 62, 66, 67, 68, 68, 71, 71, 77, 80, 82, 85, 88, 88, 90, 90, 97, 114, 118, 119, 121, 121, 124, 129, 130, 130, 131, 132, 133, 136, 138, 144, 146, 146, 147, 148, 149, 154, 156, 159, 160, 164, 165, 169, 171, 174, 176, 177, 178, 180, 181, 188, 191, 201, 202], "ζ = 1/2": [13, 13, 16, 16, 16, 16, 31, 31, 34, 34, 38, 38, 40, 40, 48, 48, 52, 52, 66, 66, 66, 66, 68, 68, 75, 75, 80, 80, 87, 87, 89, 89, 94, 94, 116, 116, 120, 120, 123, 123, 130, 130, 131, 131, 132, 132, 137, 137, 146, 146, 146, 146, 148, 148, 155, 155, 160, 160, 164, 164, 172, 172, 173, 173, 176, 176, 181, 181, 190, 190, 202, 202]}}, "density_of_states": {"bin_width_cm-1": 20, "percent_of_modes": [1, 9, 11, 15, 11, 4, 13, 17, 14, 6, 0]}, "mean_frequency_cm-1": 110, "mean_frequency_by_element_cm-1": {"Pb": 46, "Ho": 99, "Cu": 112, "Se": 135}, "debye_temperature_of_the_mean_frequency_K": 211, "widest_gap_cm-1": 0, "zero_point_energy_meV_per_atom": 20.5, "vibrational_free_energy_meV_per_atom": {"50 K": 19, "100 K": 11, "200 K": -18, "298 K": -59, "600 K": -228, "1000 K": -513}, "vibrational_entropy_J_per_K_mol_atoms": {"50 K": 8.5, "100 K": 19.8, "200 K": 35.1, "298 K": 44.6, "600 K": 61.8, "1000 K": 74.5}, "isochoric_heat_capacity_J_per_K_mol_atoms": {"50 K": 12.3, "100 K": 19.9, "200 K": 23.5, "298 K": 24.3, "600 K": 24.8, "1000 K": 24.9}, "isochoric_specific_heat_at_298_K_J_per_g_K": 0.216, "mean_on_site_force_constant_N_per_m": {"Pb": 33, "Ho": 111, "Cu": 55, "Se": 92}, "rms_displacement_along_one_axis_at_298_K_Å": {"Pb": 0.177, "Ho": 0.097, "Cu": 0.13, "Se": 0.1}, "rms_displacement_along_one_axis_at_0_K_Å": {"Pb": 0.047, "Ho": 0.036, "Cu": 0.054, "Se": 0.043}, "rms_displacement_by_axis_at_298_K_Å": {"Pb": {"a": 0.197, "b": 0.179, "c": 0.151}, "Ho": {"a": 0.095, "b": 0.086, "c": 0.108}, "Cu": {"a": 0.119, "b": 0.134, "c": 0.137}, "Se": {"a": 0.102, "b": 0.095, "c": 0.101}}}, "structure": {"cell": {"a": 10.564, "b": 4.041, "c": 13.549}, "sites": [["Pb", "4c", 0.2231, 0.25, 0.0042], ["Ho", "4c", 0.4799, 0.25, 0.2432], ["Cu", "4c", 0.2638, 0.25, 0.7212], ["Se", "4c", 0.0873, 0.25, 0.6073], ["Se", "4c", 0.2336, 0.25, 0.329], ["Se", "4c", 0.4534, 0.25, 0.6158]], "relaxed_in": "r²SCAN", "starting_structure": "a calculated one from the Materials Project"}, "ground_state": {"method": "r²SCAN", "program": "our DFT code", "energy_above_hull_meV_per_atom": 0, "magnetic_order_without_4f_moments": "none"}, "notes_on_the_results": {"notes": ["The optical frequencies at Γ are without the shift of the longitudinal modes, which takes none above the highest.", "The zone's boundary is listed only where a wave doubles the cell. The softest mode there has 96% of its kinetic energy on Pb, and moves the atoms mostly along b. Pb moves furthest.", "The spectrum has no gap wider than 6 cm⁻¹.", "The remaining notes are on the crystal's structure and ground state.", "The ground state's band edges weren't searched for again with spin–orbit coupling, so its gap with that may be too wide."]}, "run_times": {"this_property": ["Our DFT code, r²SCAN single point (24 atoms, 48 k-points): 84 s on 4 vCPUs (Intel Xeon).", "Our DFT code, r²SCAN single point, 97 runs: from 19 s (24 atoms, 48 k-points) to 2.9 min (48 atoms, 24 k-points) on 16 vCPUs, summing to 2.4 h.", "Our DFT code, r²SCAN DFPT permittivity and Born charges with their ground state (24 atoms, 32 k-points, 224-point k-mesh for the field's response in a reduced basis): 23 min on 32 vCPUs (Intel Xeon).", "phonopy, phonon spectrum and thermal properties from given force constants (24 atoms): 4 s on 4 vCPUs (AMD EPYC).", "phonopy, phonon density of states from given force constants (24 atoms): 3 s on 4 vCPUs (AMD EPYC).", "phonopy, phonon dispersion from given force constants (24 atoms): 2 s on 4 vCPUs (Intel Xeon).", "Together these used 50 vCPU-hours."]}}